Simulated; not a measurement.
{"formula": "K2Se", "space_group": "Fm-3m", "property": "the gap in a hybrid that is tuned to an exact condition in this crystal", "method": {"name": "an optimally tuned hybrid, starting from the crystal as relaxed in r²SCAN+rVV10", "program": "Our DFT code; Quantum ESPRESSO 7.5 and the patched development version 8.0dev_s227 for the tuning; Wannier90 4.0.3", "run_in": "an optimally tuned hybrid with spin–orbit coupling", "in_general": "It is a PBE-based variant of Wing et al.'s hybrid (arXiv:2012.03278). Exact exchange has a share 1/ε∞ at long range. At short range it is tuned until removing an electron from a valence Wannier function costs its level's depth. Elements beyond Ni bring spin–orbit coupling. On 16 simple solids' measured cells, ours missed measured gaps by 0.13 eV on average, 0.4 at worst, allowing for omitted zero-point motion. Quantum ESPRESSO gives the energies, Wannier90 the function, pydefect the images' term and our DFT code the bands. Our own scripts find the share and the function's level and spread, and take spin–orbit coupling and off-mesh edges from a simpler hybrid.", "caveats": ["With r²SCAN's permittivity in place of a hybrid's, this version's gaps lay 0.1 eV under the published method's on average in 16 solids, and 0.3 eV under at most."]}, "notes": ["The crystal as relaxed in r²SCAN+rVV10 was calculated, with no atom moved, in a hybrid based on PBE whose share of exact exchange changes smoothly with the distance between electrons, from one value to another, and is half-way at 1.3 Å. That distance, set by a range parameter of 0.2 per bohr, is held fixed. Quantum ESPRESSO and Wannier90 tuned the share, and our DFT code gave the bands.", "The share at short range was tuned on a Wannier function of the topmost isolated valence bands (3 per formula unit), the one whose mean level was highest in a first trial. Its centre is at Se, and its spread is 2.46 Å²."], "structure": {"cell": {"a": 7.628}, "sites": [["K", "8c", 0.25, 0.25, 0.25], ["Se", "4a", 0, 0, 0]], "relaxed_in": "r²SCAN+rVV10", "starting_structure": "a measured one from the Crystallography Open Database"}, "values": {"band_gap_by_the_optimally_tuned_hybrid_in_eV": 4.45, "excess_of_the_least_direct_gap_over_the_band_gap_by_the_optimally_tuned_hybrid_in_eV": 0.12, "tuned_share_of_exact_exchange_at_short_range_in_%": 46.9, "spread_of_the_Wannier_function_that_it's_tuned_on_in_Å²": 2.46}, "notes_on_the_results": {"notes": ["At long range the share is 32.5%, the inverse of the electronic permittivity, which by perturbation theory in r²SCAN is 3.08.", "In exact theory, taking an electron out of the highest filled level costs just that level's depth. A solid's bands are too spread out to show whether a hybrid obeys this, so it is asked of the function. In a cell of 24 atoms, with 0.70 eV added for the hole's periodic images, taking the electron out cost 0.25 eV more than the depth at a share of 33%, and 0.02 eV more than the depth at a share of 46%. A straight line through those gives the tuned share, 46.9%. An error of a tenth in the images' term would move that by 3.9 points.", "Band gap in the tuned hybrid, with spin–orbit coupling: 4.45 eV, indirect, from X to Γ. The least direct gap is 4.57 eV, at Γ. Without the coupling the band gap is 4.56 eV."]}, "run_times": {"this_calculation": ["Our DFT code, r²SCAN DFPT permittivity and Born charges with their ground state (3 atoms, 5×5×5 k-mesh, 6×6×6 k-mesh for the field's response in a reduced basis): 60 s on 4 vCPUs (Intel Xeon).", "pydefect, image-charge correction: 2 s on 4 vCPUs (AMD EPYC).", "Our DFT code, PBE-based global hybrid single point with band energies (3 atoms, 5×5×5 k-mesh, bands at 4 k-points): 15 s on 16 vCPUs (Intel Xeon).", "Our DFT code, range-separated hybrid single point (3 atoms, 5×5×5 k-mesh): 6 s on 16 vCPUs (AMD EPYC).", "Our DFT code, r²SCAN+SOC single point with band energies (3 atoms, 4×4×4 k-mesh, with a search for the band edges over many further k-points): 14 s on 4 vCPUs (Intel Xeon).", "Our DFT code, PBE-based global hybrid+SOC single point with band energies (3 atoms, 5×5×5 k-mesh, bands at 1 k-point): 32 s on 16 vCPUs (AMD EPYC)."]}}